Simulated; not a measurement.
{"formula": "Cs3Sc3TiS8", "space_group": "R-3m", "property": "relaxed structure and formation energy", "method": {"name": "r²SCAN+rVV10", "program": "dft"}, "notes": ["A learned potential took the relaxation's first steps, and DFT finished it. No distortion of lower symmetry was looked for, except any that an order of spins or orbitals brings, so the crystal may be unstable against one.", "The hull is built from a list of measured and predicted phases of these elements, in the same method. Most of those were relaxed by a learned potential and then loosely by DFT, which in a few left the potential's cell as it was.", "In our tests the cohesive energies of 22 transition metals missed by 0.4 eV per atom on average, and a compound carries its elements' errors in proportion.", "A label such as S1 counts that element's sites, in the structure's order.", "The formation energy is relative to bcc Cs, hcp Sc (ferromagnetic in r²SCAN+rVV10, unlike the real metal; the moments lower that metal by about 40 meV per Sc atom), ω-Ti (lower in r²SCAN+rVV10 than its usual form) and orthorhombic S₈.", "Our list of phases has no other structure of this formula, so none was compared.", "The gap in r²SCAN+rVV10 is typically 20 to 30% too narrow, by our tests."], "values": {"formation_energy_eV_per_atom": -1.923, "energy_above_hull_meV_per_atom": 47, "cohesive_energy_eV_per_atom": 4.89, "band_gap_eV": 1.22, "gap_is_direct": true, "least_direct_gap_eV": 1.22, "density_g_per_cm3": 3.56, "volume_Å3_per_atom": 26.08, "magnetic_order": "none", "dimensions_of_bonding": 3, "is_polar": false, "nearest_neighbours_Å": {"Ti–S": 2.48, "Sc–S": 2.57, "Cs–S": 3.4}, "neighbours": {"Cs": "6 S (4 at 3.40 and 2 at 3.41 Å)", "Sc": "6 S (2 at 2.57 and 4 at 2.60 Å) [ScS₆ octahedron, angles 83 to 97°]", "Ti": "6 S at 2.48 Å [TiS₆ octahedron]", "S1": "3 Sc at 2.57 Å and 3 Cs at 3.41 Å", "S2": "1 Ti at 2.48 Å, 2 Sc at 2.60 Å and 2 Cs at 3.40 Å"}, "shortest_distances_of_other_pairs_Å": {"Cs–Cs": 3.74, "Sc–Sc": 3.74, "Sc–Ti": 3.74}, "lowest_mixture_of_other_formulas": [{"formula": "CsSc3S5", "space_group": "Pnma", "share_of_atoms": 0.6, "formation_energy_eV_per_atom": -2.177, "structure_is_from": "OQMD"}, {"formula": "Cs2TiS3", "space_group": "Cmcm", "share_of_atoms": 0.4, "formation_energy_eV_per_atom": -1.66, "structure_is_from": "the Materials Project"}], "energy_above_that_mixture_meV_per_atom": 47}, "structure": {"cell": {"a": 7.478, "c": 24.234}, "sites": [["Cs", "9d", 0.5, 0, 0.5], ["Sc", "9e", 0.5, 0, 0], ["Ti", "3a", 0, 0, 0], ["S", "6c", 0, 0, 0.2755], ["S", "18h", 0.1598, 0.8402, 0.0566]], "relaxed_in": "r²SCAN+rVV10", "before_relaxation": {"source": "a calculated one from the Alexandria database", "space_group": "R-3m", "cell": {"a": 7.553, "c": 24.383}, "sites": [["Cs", "9d", 0.5, 0, 0.5], ["Sc", "9e", 0.5, 0, 0], ["Ti", "3a", 0, 0, 0], ["S", "6c", 0, 0, 0.2758], ["S", "18h", 0.1596, 0.8404, 0.0562]]}}, "notes_on_the_results": {"notes": ["Through its 6 S, Sc shares edges with 4 Sc and 2 Ti. Through its 6 S, Ti shares edges with 6 Sc. That count leaves out Cs.", "No moments survive from a start with parallel spins.", "The band gap is direct, at Γ."], "on_the_method": {"known_error": "On compounds with a large volume per atom in our tests, it missed measured formation enthalpies by 0.06 eV per atom and volumes by 1.7% on average. Its competing phases and elements may have used any of our builds. Put on one zero, their energies agreed within 0.13 meV per atom in nine of ten, but about one magnetic run in fifty ended in another state."}}, "run_times": {"relaxation_and_ground_state": ["The learned potential PET-MAD, first guess at the structure, which DFT may not use (15 atoms): 9 s on 4 vCPUs (AMD EPYC).", "r²SCAN+rVV10 single point, 2 runs (15 atoms): 18 s (25 k-points, spin-polarised) and 18 s (100 k-points) on 4 vCPUs (Intel Xeon).", "r²SCAN+rVV10 relaxation (15 atoms, 25 k-points, 5 steps): 20 s on 4 vCPUs (Intel Xeon).", "r²SCAN+rVV10 single point with band energies (15 atoms, 25 k-points, bands at 39 k-points): 6 s on 16 vCPUs (Intel Xeon).", "r²SCAN+rVV10 single point with band energies (15 atoms, 25 k-points, bands at 3 k-points): 12 s on 4 vCPUs (Intel Xeon).", "Together these used 6.7 vCPU-minutes."]}}